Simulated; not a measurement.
{"material": "amorphous Sm₀.₉Si₀.₁O₁.₅₅ on 4H-SiC", "family": "amorphous insulators on GaN and silicon carbide", "design": {"channel": "4H-SiC", "host": "Sm", "guest": "Si", "share": 0.1, "nitrogen": 0}, "what": "one periodic stack of amorphous Sm₀.₉Si₀.₁O₁.₅₅ and 4H-SiC(0001), with two interfaces", "formula": "Sm32C120H24O68Si124", "method": "Quenched from the melt with the learned potential PET-MAD, and partly relaxed in r²SCAN (our DFT code) with the channel's inner planes held. The barriers use this stack's line-up, HSE06 edges for the channel, and dielectric-dependent PBE0 edges for the vibrating glass. The channel is two mirrored halves, whose backs are capped with hydrogen and face each other across a gap.", "check_against_measurements": {"summary": "Barriers for holes were compared with 18 photoemission values from three groups, mostly of simple oxides on GaN. A change of insulator within one group's values was 0.63 eV off, against 1.03 eV for predicting no change, but among the metal oxides alone it was hardly better than predicting no change. Barriers for electrons failed the same check (1.6 eV off, no better than no change), and oxynitrides, the interface's own dipole and the other properties are unchecked.", "properties": {"barrier for holes": {"bar": "missed, with an error in a change of 0.63 eV, where 0.5 was allowed and predicting no change gives 1.03", "least_change_taken_as_resolved": "0.65 eV"}}, "failed": {"barrier for electrons": "an error in a change of 1.63 eV, against a bar of 0.50 and 1.60 for predicting no change"}}, "caveats": ["The learned potential treated Sm as Y. DFT has Sm with its 4f shell in the core, so the edges leave out any 4f levels.", "The hybrid's gaps of these glasses can miss those of real films by about 2 eV either way. Silica's is 9.9 eV against a measured 8.9 (Afanas'ev and Stesmans, 2000), and MgO's barriers on GaN are 2.3 eV for holes and 0.1 for electrons, against a measured 1.2 and 2.8 (Supardan and colleagues, 2019)."], "caution": "Some of these results are doubtful; see the notes after them.", "quench_ps": 13.8, "barriers_ev": {"electrons": 0.158, "holes": 2.201}, "r2scan_gap_at_one_k_point_ev": 2.385, "largest_force_left_ev_angstrom": 0.153, "structure_from_learned_potential": {"lattice_angstrom": [[9.228, 5.328, 0.0], [-9.228, 5.328, 0.0], [0.0, 0.0, 44.806]], "sites_fractional": [["Si", 0.0002, 0.4991, 0.6128], ["Si", 0.1624, 0.8288, 0.6138], ["Si", 0.0005, 0.0027, 0.6122], ["Si", 0.1744, 0.3353, 0.6089], ["Si", 0.3343, 0.6672, 0.6119], ["Si", 0.3336, 0.1671, 0.6086], ["Si", 0.5037, 0.5047, 0.6083], ["Si", 0.6682, 0.8357, 0.6127], ["Si", 0.502, 0.0003, 0.6145], ["Si", 0.6626, 0.3328, 0.6112], ["Si", 0.8332, 0.6683, 0.6142], ["Si", 0.8359, 0.1679, 0.6118], ["C", 0.1655, 0.6654, 0.5983], ["C", 0.3332, 0.998, 0.5993], ["C", 0.1672, 0.1667, 0.5963], ["C", 0.3361, 0.5026, 0.5961], ["C", 0.5013, 0.8355, 0.5985], ["C", 0.4996, 0.3347, 0.5958], ["C", 0.6703, 0.6702, 0.5979], ["C", 0.8338, 0.0014, 0.5977], ["C", 0.6671, 0.167, 0.5985], ["C", 0.8334, 0.5009, 0.5989], ["C", 0.9988, 0.8334, 0.5988], ["C", 0.0045, 0.3347, 0.5984], ["Si", 0.166, 0.6666, 0.556], ["Si", 0.3333, 0.9989, 0.556], ["Si", 0.1662, 0.1663, 0.5546], ["Si", 0.3336, 0.5007, 0.5545], ["Si", 0.5004, 0.8343, 0.5561], ["Si", 0.5002, 0.3335, 0.5544], ["Si", 0.668, 0.6679, 0.5555], ["Si", 0.833, 0.9999, 0.5557], ["Si", 0.6664, 0.166, 0.5559], ["Si", 0.8338, 0.5008, 0.5561], ["Si", 0.9994, 0.8327, 0.5562], ["Si", 0.0007, 0.3337, 0.5555], ["C", 0.1667, 0.5, 0.5415], ["C", 0.3333, 0.8333, 0.5415], ["C", 0.1667, 1.0, 0.5415], ["C", 0.3333, 0.3333, 0.5415], ["C", 0.5, 0.6667, 0.5415], ["C", 0.5, 0.1667, 0.5415], ["C", 0.6667, 0.5, 0.5415], ["C", 0.8333, 0.8333, 0.5415], ["C", 0.6667, 1.0, 0.5415], ["C", 0.8333, 0.3333, 0.5415], ["C", 0.0, 0.6667, 0.5415], ["C", 0.0, 0.1667, 0.5415], ["Si", 0.1667, 0.5, 0.4992], ["Si", 0.3333, 0.8333, 0.4992], ["Si", 0.1667, 1.0, 0.4992], ["Si", 0.3333, 0.3333, 0.4992], ["Si", 0.5, 0.6667, 0.4992], ["Si", 0.5, 0.1667, 0.4992], ["Si", 0.6667, 0.5, 0.4992], ["Si", 0.8333, 0.8333, 0.4992], ["Si", 0.6667, 1.0, 0.4992], ["Si", 0.8333, 0.3333, 0.4992], ["Si", 0.0, 0.6667, 0.4992], ["Si", 0.0, 0.1667, 0.4992], ["C", 0.1667, 0.6667, 0.4852], ["C", 0.3333, 0.0, 0.4852], ["C", 0.1667, 0.1667, 0.4852], ["C", 0.3333, 0.5, 0.4852], ["C", 0.5, 0.8333, 0.4852], ["C", 0.5, 0.3333, 0.4852], ["C", 0.6667, 0.6667, 0.4852], ["C", 0.8333, 0.0, 0.4852], ["C", 0.6667, 0.1667, 0.4852], ["C", 0.8333, 0.5, 0.4852], ["C", 0.0, 0.8333, 0.4852], ["C", 0.0, 0.3333, 0.4852], ["Si", 0.1667, 0.6667, 0.443], ["Si", 0.3333, 0.0, 0.443], ["Si", 0.1667, 0.1667, 0.443], ["Si", 0.3333, 0.5, 0.443], ["Si", 0.5, 0.8333, 0.443], ["Si", 0.5, 0.3333, 0.443], ["Si", 0.6667, 0.6667, 0.443], ["Si", 0.8333, 0.0, 0.443], ["Si", 0.6667, 0.1667, 0.443], ["Si", 0.8333, 0.5, 0.443], ["Si", 0.0, 0.8333, 0.443], ["Si", 0.0, 0.3333, 0.443], ["C", 1.0, 0.5, 0.4291], ["C", 0.1667, 0.8333, 0.4291], ["C", 0.0, 0.0, 0.4291], ["C", 0.1667, 0.3333, 0.4291], ["C", 0.3333, 0.6667, 0.4291], ["C", 0.3333, 0.1667, 0.4291], ["C", 0.5, 0.5, 0.4291], ["C", 0.6667, 0.8333, 0.4291], ["C", 0.5, 1.0, 0.4291], ["C", 0.6667, 0.3333, 0.4291], ["C", 0.8333, 0.6667, 0.4291], ["C", 0.8333, 0.1667, 0.4291], ["Si", 1.0, 0.5, 0.3868], ["Si", 0.1667, 0.8333, 0.3868], ["Si", 0.0, 0.0, 0.3868], ["Si", 0.1667, 0.3333, 0.3868], ["Si", 0.3333, 0.6667, 0.3868], ["Si", 0.3333, 0.1667, 0.3868], ["Si", 0.5, 0.5, 0.3868], ["Si", 0.6667, 0.8333, 0.3868], ["Si", 0.5, 1.0, 0.3868], ["Si", 0.6667, 0.3333, 0.3868], ["Si", 0.8333, 0.6667, 0.3868], ["Si", 0.8333, 0.1667, 0.3868], ["C", 0.1667, 0.6667, 0.3728], ["C", 0.3333, 0.0, 0.3728], ["C", 0.1667, 0.1667, 0.3728], ["C", 0.3333, 0.5, 0.3728], ["C", 0.5, 0.8333, 0.3728], ["C", 0.5, 0.3333, 0.3728], ["C", 0.6667, 0.6667, 0.3728], ["C", 0.8333, 0.0, 0.3728], ["C", 0.6667, 0.1667, 0.3728], ["C", 0.8333, 0.5, 0.3728], ["C", 0.0, 0.8333, 0.3728], ["C", 0.0, 0.3333, 0.3728], ["H", 0.1667, 0.6667, 0.3489], ["H", 0.3333, 0.0, 0.3489], ["H", 0.1667, 0.1667, 0.3489], ["H", 0.3333, 0.5, 0.3489], ["H", 0.5, 0.8333, 0.3489], ["H", 0.5, 0.3333, 0.3489], ["H", 0.6667, 0.6667, 0.3489], ["H", 0.8333, 0.0, 0.3489], ["H", 0.6667, 0.1667, 0.3489], ["H", 0.8333, 0.5, 0.3489], ["H", 0.0, 0.8333, 0.3489], ["H", 0.0, 0.3333, 0.3489], ["Si", 0.9923, 0.4996, 0.0002], ["Si", 0.1619, 0.8333, 0.9988], ["Si", 0.0082, 0.009, 0.0009], ["Si", 0.1632, 0.334, 0.0021], ["Si", 0.3261, 0.6627, 0.9988], ["Si", 0.3402, 0.167, 0.0002], ["Si", 0.4897, 0.4952, 0.9997], ["Si", 0.6663, 0.838, 0.9984], ["Si", 0.4942, 0.9964, 0.0001], ["Si", 0.6668, 0.3409, 0.9992], ["Si", 0.8298, 0.6701, 0.9999], ["Si", 0.8314, 0.1657, 0.9991], ["C", 0.1628, 0.6672, 0.0133], ["C", 0.3295, 0.997, 0.0142], ["C", 0.1735, 0.1716, 0.0148], ["C", 0.3289, 0.5011, 0.0146], ["C", 0.4968, 0.8308, 0.0129], ["C", 0.5001, 0.335, 0.0145], ["C", 0.6606, 0.6673, 0.0125], ["C", 0.8344, 0.0015, 0.0134], ["C", 0.6642, 0.1679, 0.0123], ["C", 0.8303, 0.5042, 0.0144], ["C", 0.9985, 0.8359, 0.0136], ["C", 0.9945, 0.3321, 0.0142], ["Si", 0.1662, 0.6671, 0.0558], ["Si", 0.3324, 0.9992, 0.0562], ["Si", 0.1683, 0.1675, 0.0566], ["Si", 0.3329, 0.5006, 0.0564], ["Si", 0.4994, 0.8324, 0.0557], ["Si", 0.5001, 0.3337, 0.0562], ["Si", 0.6654, 0.6669, 0.0555], ["Si", 0.8333, 0.0001, 0.0559], ["Si", 0.6664, 0.1672, 0.0555], ["Si", 0.8326, 0.5007, 0.0562], ["Si", 0.9999, 0.8335, 0.056], ["Si", 0.9985, 0.3328, 0.0563], ["C", 0.1667, 0.5, 0.0701], ["C", 0.3333, 0.8333, 0.0701], ["C", 0.1667, 1.0, 0.0701], ["C", 0.3333, 0.3333, 0.0701], ["C", 0.5, 0.6667, 0.0701], ["C", 0.5, 0.1667, 0.0701], ["C", 0.6667, 0.5, 0.0701], ["C", 0.8333, 0.8333, 0.0701], ["C", 0.6667, 1.0, 0.0701], ["C", 0.8333, 0.3333, 0.0701], ["C", 0.0, 0.6667, 0.0701], ["C", 0.0, 0.1667, 0.0701], ["Si", 0.1667, 0.5, 0.1124], ["Si", 0.3333, 0.8333, 0.1124], ["Si", 0.1667, 1.0, 0.1124], ["Si", 0.3333, 0.3333, 0.1124], ["Si", 0.5, 0.6667, 0.1124], ["Si", 0.5, 0.1667, 0.1124], ["Si", 0.6667, 0.5, 0.1124], ["Si", 0.8333, 0.8333, 0.1124], ["Si", 0.6667, 1.0, 0.1124], ["Si", 0.8333, 0.3333, 0.1124], ["Si", 0.0, 0.6667, 0.1124], ["Si", 0.0, 0.1667, 0.1124], ["C", 0.1667, 0.6667, 0.1265], ["C", 0.3333, 0.0, 0.1265], ["C", 0.1667, 0.1667, 0.1265], ["C", 0.3333, 0.5, 0.1265], ["C", 0.5, 0.8333, 0.1265], ["C", 0.5, 0.3333, 0.1265], ["C", 0.6667, 0.6667, 0.1265], ["C", 0.8333, 0.0, 0.1265], ["C", 0.6667, 0.1667, 0.1265], ["C", 0.8333, 0.5, 0.1265], ["C", 0.0, 0.8333, 0.1265], ["C", 0.0, 0.3333, 0.1265], ["Si", 0.1667, 0.6667, 0.1686], ["Si", 0.3333, 0.0, 0.1686], ["Si", 0.1667, 0.1667, 0.1686], ["Si", 0.3333, 0.5, 0.1686], ["Si", 0.5, 0.8333, 0.1686], ["Si", 0.5, 0.3333, 0.1686], ["Si", 0.6667, 0.6667, 0.1686], ["Si", 0.8333, 0.0, 0.1686], ["Si", 0.6667, 0.1667, 0.1686], ["Si", 0.8333, 0.5, 0.1686], ["Si", 0.0, 0.8333, 0.1686], ["Si", 0.0, 0.3333, 0.1686], ["C", 1.0, 0.5, 0.1825], ["C", 0.1667, 0.8333, 0.1825], ["C", 0.0, 0.0, 0.1825], ["C", 0.1667, 0.3333, 0.1825], ["C", 0.3333, 0.6667, 0.1825], ["C", 0.3333, 0.1667, 0.1825], ["C", 0.5, 0.5, 0.1825], ["C", 0.6667, 0.8333, 0.1825], ["C", 0.5, 1.0, 0.1825], ["C", 0.6667, 0.3333, 0.1825], ["C", 0.8333, 0.6667, 0.1825], ["C", 0.8333, 0.1667, 0.1825], ["Si", 1.0, 0.5, 0.2248], ["Si", 0.1667, 0.8333, 0.2248], ["Si", 0.0, 0.0, 0.2248], ["Si", 0.1667, 0.3333, 0.2248], ["Si", 0.3333, 0.6667, 0.2248], ["Si", 0.3333, 0.1667, 0.2248], ["Si", 0.5, 0.5, 0.2248], ["Si", 0.6667, 0.8333, 0.2248], ["Si", 0.5, 1.0, 0.2248], ["Si", 0.6667, 0.3333, 0.2248], ["Si", 0.8333, 0.6667, 0.2248], ["Si", 0.8333, 0.1667, 0.2248], ["C", 0.1667, 0.6667, 0.2389], ["C", 0.3333, 0.0, 0.2389], ["C", 0.1667, 0.1667, 0.2389], ["C", 0.3333, 0.5, 0.2389], ["C", 0.5, 0.8333, 0.2389], ["C", 0.5, 0.3333, 0.2389], ["C", 0.6667, 0.6667, 0.2389], ["C", 0.8333, 0.0, 0.2389], ["C", 0.6667, 0.1667, 0.2389], ["C", 0.8333, 0.5, 0.2389], ["C", 0.0, 0.8333, 0.2389], ["C", 0.0, 0.3333, 0.2389], ["H", 0.1667, 0.6667, 0.2627], ["H", 0.3333, 0.0, 0.2627], ["H", 0.1667, 0.1667, 0.2627], ["H", 0.3333, 0.5, 0.2627], ["H", 0.5, 0.8333, 0.2627], ["H", 0.5, 0.3333, 0.2627], ["H", 0.6667, 0.6667, 0.2627], ["H", 0.8333, 0.0, 0.2627], ["H", 0.6667, 0.1667, 0.2627], ["H", 0.8333, 0.5, 0.2627], ["H", 0.0, 0.8333, 0.2627], ["H", 0.0, 0.3333, 0.2627], ["O", 0.8946, 0.1963, 0.7141], ["O", 0.717, 0.2995, 0.7903], ["Sm", 0.2273, 0.9443, 0.7458], ["Sm", 0.046, 0.9052, 0.6834], ["O", 0.5189, 0.8072, 0.701], ["Sm", 0.2852, 0.7463, 0.814], ["O", 0.4663, 0.4764, 0.9637], ["O", 0.0909, 0.3178, 0.8405], ["O", 0.1577, 0.5211, 0.7037], ["O", 0.3874, 0.6416, 0.7903], ["O", 0.4038, 0.3458, 0.6927], ["Sm", 0.1361, 0.524, 0.7524], ["O", 0.1456, 0.0928, 0.717], ["O", 0.6396, 0.3317, 0.6471], ["Sm", 0.2899, 0.7473, 0.6857], ["O", 0.9775, 0.4894, 0.9644], ["O", 0.8477, 0.1744, 0.6483], ["O", 0.6789, 0.233, 0.6973], ["O", 0.6733, 0.8364, 0.649], ["O", 0.8807, 0.1338, 0.7962], ["Sm", 0.1469, 0.2134, 0.8037], ["Sm", 0.6099, 0.3883, 0.8576], ["O", 0.41, 0.7567, 0.8567], ["Sm", 0.57, 0.984, 0.8654], ["Sm", 0.2302, 0.2229, 0.9368], ["O", 0.7702, 0.9752, 0.8606], ["O", 0.8197, 0.6547, 0.7719], ["O", 0.4528, 0.1678, 0.7434], ["Sm", 0.0012, 0.128, 0.8744], ["O", 0.821, 0.8936, 0.7047], ["Sm", 0.9784, 0.86, 0.934], ["O", 0.6566, 0.0406, 0.9153], ["O", 0.3321, 0.6555, 0.6474], ["O", 0.8252, 0.1498, 0.9617], ["O", 0.8234, 0.6619, 0.6515], ["Sm", 0.0376, 0.3317, 0.6783], ["Sm", 0.7372, 0.2468, 0.7432], ["O", 0.2078, 0.3391, 0.6475], ["O", 0.5144, 0.5273, 0.8429], ["O", 0.8677, 0.9867, 0.9178], ["Sm", 0.4585, 0.1481, 0.6846], ["O", 0.1305, 0.795, 0.8448], ["Sm", 0.1172, 0.4694, 0.9355], ["Si", 0.7128, 0.9986, 0.7936], ["O", 0.668, 0.0158, 0.7583], ["O", 0.2817, 0.9454, 0.6984], ["Sm", 0.254, 0.0134, 0.8646], ["Sm", 0.7061, 0.7472, 0.8686], ["Sm", 0.9679, 0.6253, 0.8728], ["Sm", 0.5653, 0.5842, 0.7932], ["Sm", 0.6378, 0.6842, 0.6886], ["O", 0.9031, 0.487, 0.7382], ["Sm", 0.4986, 0.7774, 0.7497], ["Sm", 0.5522, 0.1718, 0.933], ["Sm", 0.3132, 0.821, 0.9322], ["O", 0.0381, 0.0339, 0.965], ["Sm", 0.9561, 0.0597, 0.7408], ["O", 0.0128, 0.0189, 0.6479], ["Sm", 0.9112, 0.3516, 0.818], ["O", 0.5037, 0.5704, 0.7427], ["O", 0.4691, 0.1652, 0.8449], ["O", 0.4802, 0.9844, 0.9637], ["O", 0.1552, 0.8354, 0.9614], ["O", 0.8257, 0.4022, 0.8581], ["O", 0.0734, 0.5572, 0.7994], ["O", 0.287, 0.936, 0.7938], ["O", 0.3402, 0.1938, 0.6458], ["O", 0.3066, 0.6507, 0.9618], ["Si", 0.7549, 0.0076, 0.9387], ["O", 0.1517, 0.8163, 0.6499], ["O", 0.8255, 0.6803, 0.9634], ["O", 0.069, 0.0049, 0.7765], ["O", 0.0857, 0.041, 0.8394], ["O", 0.1424, 0.64, 0.9041], ["O", 0.139, 0.0452, 0.9023], ["O", 0.3605, 0.1644, 0.9635], ["O", 0.5915, 0.0081, 0.8147], ["O", 0.53, 0.6204, 0.9005], ["O", 0.0122, 0.7671, 0.7269], ["O", 0.178, 0.3446, 0.9022], ["Sm", 0.7078, 0.0155, 0.6819], ["Sm", 0.3505, 0.3252, 0.7413], ["O", 0.7474, 0.5755, 0.7121], ["O", 0.5073, 0.0053, 0.6515], ["O", 0.3967, 0.9923, 0.8985], ["O", 0.6956, 0.837, 0.7927], ["Sm", 0.4833, 0.1565, 0.7952], ["Si", 0.3589, 0.3471, 0.6591], ["Si", 0.8671, 0.6238, 0.7396], ["O", 0.8168, 0.6689, 0.8393], ["O", 0.3962, 0.3204, 0.791], ["O", 0.5479, 0.3396, 0.9035], ["O", 0.8365, 0.6877, 0.9007], ["Sm", 0.9864, 0.8233, 0.8086], ["O", 0.156, 0.3324, 0.9658], ["O", 0.4934, 0.4962, 0.6458], ["O", 0.6661, 0.3559, 0.9627], ["Sm", 0.6376, 0.5367, 0.9327], ["Sm", 0.3455, 0.5313, 0.8711], ["Sm", 0.807, 0.4664, 0.6772], ["O", 0.988, 0.4806, 0.6498], ["O", 0.6763, 0.8633, 0.9612], ["O", 0.2867, 0.7573, 0.7438], ["O", 0.1468, 0.3151, 0.7591]]}, "structure_after_r2scan": {"lattice_angstrom": [[9.228, 5.328, 0.0], [-9.228, 5.328, 0.0], [0.0, 0.0, 44.806]], "sites_fractional": [["Si", 0.0052, 0.5012, 0.6127], ["Si", 0.1648, 0.8312, 0.6126], ["Si", 0.0011, 0.005, 0.6119], ["Si", 0.176, 0.3357, 0.6078], ["Si", 0.3375, 0.6659, 0.6106], ["Si", 0.3345, 0.1674, 0.6078], ["Si", 0.5054, 0.505, 0.607], ["Si", 0.6685, 0.835, 0.612], ["Si", 0.5016, 0.9994, 0.6136], ["Si", 0.6628, 0.3321, 0.6109], ["Si", 0.8347, 0.6686, 0.614], ["Si", 0.837, 0.1701, 0.6115], ["C", 0.1685, 0.6671, 0.5979], ["C", 0.3345, 0.9992, 0.5985], ["C", 0.168, 0.1665, 0.5958], ["C", 0.3376, 0.502, 0.595], ["C", 0.5024, 0.8355, 0.5978], ["C", 0.5008, 0.3347, 0.5953], ["C", 0.6721, 0.6706, 0.5974], ["C", 0.8341, 0.0024, 0.5976], ["C", 0.6674, 0.167, 0.5982], ["C", 0.8355, 0.5007, 0.5993], ["C", 0.9998, 0.8348, 0.5987], ["C", 0.0062, 0.3358, 0.598], ["Si", 0.1665, 0.6667, 0.5558], ["Si", 0.3336, 0.9991, 0.5557], ["Si", 0.1662, 0.166, 0.5544], ["Si", 0.3338, 0.5005, 0.554], ["Si", 0.5006, 0.8344, 0.5558], ["Si", 0.5003, 0.3334, 0.5541], ["Si", 0.6685, 0.668, 0.5552], ["Si", 0.833, 0.0001, 0.5557], ["Si", 0.6664, 0.1659, 0.5559], ["Si", 0.8341, 0.5006, 0.5562], ["Si", 0.9993, 0.8331, 0.5562], ["Si", 0.001, 0.3339, 0.5553], ["C", 0.1667, 0.5, 0.5415], ["C", 0.3333, 0.8333, 0.5415], ["C", 0.1667, 1.0, 0.5415], ["C", 0.3333, 0.3333, 0.5415], ["C", 0.5, 0.6667, 0.5415], ["C", 0.5, 0.1667, 0.5415], ["C", 0.6667, 0.5, 0.5415], ["C", 0.8333, 0.8333, 0.5415], ["C", 0.6667, 1.0, 0.5415], ["C", 0.8333, 0.3333, 0.5415], ["C", 0.0, 0.6667, 0.5415], ["C", 0.0, 0.1667, 0.5415], ["Si", 0.1667, 0.5, 0.4992], ["Si", 0.3333, 0.8333, 0.4992], ["Si", 0.1667, 1.0, 0.4992], ["Si", 0.3333, 0.3333, 0.4992], ["Si", 0.5, 0.6667, 0.4992], ["Si", 0.5, 0.1667, 0.4992], ["Si", 0.6667, 0.5, 0.4992], ["Si", 0.8333, 0.8333, 0.4992], ["Si", 0.6667, 1.0, 0.4992], ["Si", 0.8333, 0.3333, 0.4992], ["Si", 0.0, 0.6667, 0.4992], ["Si", 0.0, 0.1667, 0.4992], ["C", 0.1667, 0.6667, 0.4852], ["C", 0.3333, 0.0, 0.4852], ["C", 0.1667, 0.1667, 0.4852], ["C", 0.3333, 0.5, 0.4852], ["C", 0.5, 0.8333, 0.4852], ["C", 0.5, 0.3333, 0.4852], ["C", 0.6667, 0.6667, 0.4852], ["C", 0.8333, 0.0, 0.4852], ["C", 0.6667, 0.1667, 0.4852], ["C", 0.8333, 0.5, 0.4852], ["C", 0.0, 0.8333, 0.4852], ["C", 0.0, 0.3333, 0.4852], ["Si", 0.1667, 0.6667, 0.443], ["Si", 0.3333, 0.0, 0.443], ["Si", 0.1667, 0.1667, 0.443], ["Si", 0.3333, 0.5, 0.443], ["Si", 0.5, 0.8333, 0.443], ["Si", 0.5, 0.3333, 0.443], ["Si", 0.6667, 0.6667, 0.443], ["Si", 0.8333, 0.0, 0.443], ["Si", 0.6667, 0.1667, 0.443], ["Si", 0.8333, 0.5, 0.443], ["Si", 0.0, 0.8333, 0.443], ["Si", 0.0, 0.3333, 0.443], ["C", 1.0, 0.5, 0.4291], ["C", 0.1667, 0.8333, 0.4291], ["C", 0.0, 0.0, 0.4291], ["C", 0.1667, 0.3333, 0.4291], ["C", 0.3333, 0.6667, 0.4291], ["C", 0.3333, 0.1667, 0.4291], ["C", 0.5, 0.5, 0.4291], ["C", 0.6667, 0.8333, 0.4291], ["C", 0.5, 1.0, 0.4291], ["C", 0.6667, 0.3333, 0.4291], ["C", 0.8333, 0.6667, 0.4291], ["C", 0.8333, 0.1667, 0.4291], ["Si", 1.0, 0.5, 0.3868], ["Si", 0.1667, 0.8333, 0.3868], ["Si", 0.0, 0.0, 0.3868], ["Si", 0.1667, 0.3333, 0.3868], ["Si", 0.3333, 0.6667, 0.3868], ["Si", 0.3333, 0.1667, 0.3868], ["Si", 0.5, 0.5, 0.3868], ["Si", 0.6667, 0.8333, 0.3868], ["Si", 0.5, 1.0, 0.3868], ["Si", 0.6667, 0.3333, 0.3868], ["Si", 0.8333, 0.6667, 0.3868], ["Si", 0.8333, 0.1667, 0.3868], ["C", 0.1667, 0.6667, 0.3728], ["C", 0.3333, 0.0, 0.3728], ["C", 0.1667, 0.1667, 0.3728], ["C", 0.3333, 0.5, 0.3728], ["C", 0.5, 0.8333, 0.3728], ["C", 0.5, 0.3333, 0.3728], ["C", 0.6667, 0.6667, 0.3728], ["C", 0.8333, 0.0, 0.3728], ["C", 0.6667, 0.1667, 0.3728], ["C", 0.8333, 0.5, 0.3728], ["C", 0.0, 0.8333, 0.3728], ["C", 0.0, 0.3333, 0.3728], ["H", 0.1667, 0.6667, 0.3489], ["H", 0.3333, 0.0, 0.3489], ["H", 0.1667, 0.1667, 0.3489], ["H", 0.3333, 0.5, 0.3489], ["H", 0.5, 0.8333, 0.3489], ["H", 0.5, 0.3333, 0.3489], ["H", 0.6667, 0.6667, 0.3489], ["H", 0.8333, 0.0, 0.3489], ["H", 0.6667, 0.1667, 0.3489], ["H", 0.8333, 0.5, 0.3489], ["H", 0.0, 0.8333, 0.3489], ["H", 0.0, 0.3333, 0.3489], ["Si", 0.9897, 0.4968, 0.0009], ["Si", 0.1648, 0.8296, 0.9989], ["Si", 0.0057, 0.0043, 0.0012], ["Si", 0.1631, 0.3302, 0.0021], ["Si", 0.3268, 0.6613, 0.0002], ["Si", 0.3379, 0.1617, 0.0014], ["Si", 0.4861, 0.4905, 0.0013], ["Si", 0.6651, 0.8335, 0.9997], ["Si", 0.4936, 0.9926, 0.0005], ["Si", 0.6666, 0.3427, 1.0], ["Si", 0.8338, 0.6703, 0.0009], ["Si", 0.8305, 0.1622, 0.9991], ["C", 0.1619, 0.6629, 0.0139], ["C", 0.3304, 0.9938, 0.0149], ["C", 0.1714, 0.1678, 0.015], ["C", 0.3271, 0.4982, 0.0155], ["C", 0.4975, 0.8287, 0.0138], ["C", 0.4981, 0.3318, 0.0153], ["C", 0.6605, 0.6636, 0.0127], ["C", 0.8326, 0.9984, 0.0138], ["C", 0.6643, 0.1672, 0.0119], ["C", 0.8303, 0.5033, 0.0154], ["C", 0.0008, 0.8347, 0.0143], ["C", 0.994, 0.3291, 0.014], ["Si", 0.1657, 0.6662, 0.0559], ["Si", 0.3323, 0.9984, 0.0564], ["Si", 0.168, 0.1669, 0.0566], ["Si", 0.3321, 0.4999, 0.0568], ["Si", 0.4993, 0.8321, 0.0561], ["Si", 0.4997, 0.333, 0.0567], ["Si", 0.6652, 0.6661, 0.0558], ["Si", 0.833, 0.9997, 0.0561], ["Si", 0.6664, 0.1672, 0.0554], ["Si", 0.8328, 0.5008, 0.0567], ["Si", 0.0007, 0.8335, 0.0562], ["Si", 0.9984, 0.3322, 0.0561], ["C", 0.1667, 0.5, 0.0701], ["C", 0.3333, 0.8333, 0.0701], ["C", 0.1667, 1.0, 0.0701], ["C", 0.3333, 0.3333, 0.0701], ["C", 0.5, 0.6667, 0.0701], ["C", 0.5, 0.1667, 0.0701], ["C", 0.6667, 0.5, 0.0701], ["C", 0.8333, 0.8333, 0.0701], ["C", 0.6667, 1.0, 0.0701], ["C", 0.8333, 0.3333, 0.0701], ["C", 0.0, 0.6667, 0.0701], ["C", 0.0, 0.1667, 0.0701], ["Si", 0.1667, 0.5, 0.1124], ["Si", 0.3333, 0.8333, 0.1124], ["Si", 0.1667, 1.0, 0.1124], ["Si", 0.3333, 0.3333, 0.1124], ["Si", 0.5, 0.6667, 0.1124], ["Si", 0.5, 0.1667, 0.1124], ["Si", 0.6667, 0.5, 0.1124], ["Si", 0.8333, 0.8333, 0.1124], ["Si", 0.6667, 1.0, 0.1124], ["Si", 0.8333, 0.3333, 0.1124], ["Si", 0.0, 0.6667, 0.1124], ["Si", 0.0, 0.1667, 0.1124], ["C", 0.1667, 0.6667, 0.1265], ["C", 0.3333, 0.0, 0.1265], ["C", 0.1667, 0.1667, 0.1265], ["C", 0.3333, 0.5, 0.1265], ["C", 0.5, 0.8333, 0.1265], ["C", 0.5, 0.3333, 0.1265], ["C", 0.6667, 0.6667, 0.1265], ["C", 0.8333, 0.0, 0.1265], ["C", 0.6667, 0.1667, 0.1265], ["C", 0.8333, 0.5, 0.1265], ["C", 0.0, 0.8333, 0.1265], ["C", 0.0, 0.3333, 0.1265], ["Si", 0.1667, 0.6667, 0.1686], ["Si", 0.3333, 0.0, 0.1686], ["Si", 0.1667, 0.1667, 0.1686], ["Si", 0.3333, 0.5, 0.1686], ["Si", 0.5, 0.8333, 0.1686], ["Si", 0.5, 0.3333, 0.1686], ["Si", 0.6667, 0.6667, 0.1686], ["Si", 0.8333, 0.0, 0.1686], ["Si", 0.6667, 0.1667, 0.1686], ["Si", 0.8333, 0.5, 0.1686], ["Si", 0.0, 0.8333, 0.1686], ["Si", 0.0, 0.3333, 0.1686], ["C", 1.0, 0.5, 0.1825], ["C", 0.1667, 0.8333, 0.1825], ["C", 0.0, 0.0, 0.1825], ["C", 0.1667, 0.3333, 0.1825], ["C", 0.3333, 0.6667, 0.1825], ["C", 0.3333, 0.1667, 0.1825], ["C", 0.5, 0.5, 0.1825], ["C", 0.6667, 0.8333, 0.1825], ["C", 0.5, 1.0, 0.1825], ["C", 0.6667, 0.3333, 0.1825], ["C", 0.8333, 0.6667, 0.1825], ["C", 0.8333, 0.1667, 0.1825], ["Si", 1.0, 0.5, 0.2248], ["Si", 0.1667, 0.8333, 0.2248], ["Si", 0.0, 0.0, 0.2248], ["Si", 0.1667, 0.3333, 0.2248], ["Si", 0.3333, 0.6667, 0.2248], ["Si", 0.3333, 0.1667, 0.2248], ["Si", 0.5, 0.5, 0.2248], ["Si", 0.6667, 0.8333, 0.2248], ["Si", 0.5, 1.0, 0.2248], ["Si", 0.6667, 0.3333, 0.2248], ["Si", 0.8333, 0.6667, 0.2248], ["Si", 0.8333, 0.1667, 0.2248], ["C", 0.1667, 0.6667, 0.2389], ["C", 0.3333, 0.0, 0.2389], ["C", 0.1667, 0.1667, 0.2389], ["C", 0.3333, 0.5, 0.2389], ["C", 0.5, 0.8333, 0.2389], ["C", 0.5, 0.3333, 0.2389], ["C", 0.6667, 0.6667, 0.2389], ["C", 0.8333, 0.0, 0.2389], ["C", 0.6667, 0.1667, 0.2389], ["C", 0.8333, 0.5, 0.2389], ["C", 0.0, 0.8333, 0.2389], ["C", 0.0, 0.3333, 0.2389], ["H", 0.1667, 0.6667, 0.2627], ["H", 0.3333, 0.0, 0.2627], ["H", 0.1667, 0.1667, 0.2627], ["H", 0.3333, 0.5, 0.2627], ["H", 0.5, 0.8333, 0.2627], ["H", 0.5, 0.3333, 0.2627], ["H", 0.6667, 0.6667, 0.2627], ["H", 0.8333, 0.0, 0.2627], ["H", 0.6667, 0.1667, 0.2627], ["H", 0.8333, 0.5, 0.2627], ["H", 0.0, 0.8333, 0.2627], ["H", 0.0, 0.3333, 0.2627], ["O", 0.8979, 0.1992, 0.7148], ["O", 0.7287, 0.3103, 0.7913], ["Sm", 0.2251, 0.9467, 0.7487], ["Sm", 0.0388, 0.8991, 0.6826], ["O", 0.509, 0.8063, 0.7015], ["Sm", 0.2959, 0.7612, 0.8132], ["O", 0.4543, 0.4673, 0.9654], ["O", 0.1106, 0.3373, 0.8426], ["O", 0.1683, 0.5263, 0.7055], ["O", 0.4062, 0.6419, 0.7943], ["O", 0.403, 0.356, 0.6915], ["Sm", 0.1255, 0.5209, 0.7545], ["O", 0.1479, 0.0979, 0.7156], ["O", 0.6378, 0.3287, 0.6468], ["Sm", 0.2841, 0.743, 0.6818], ["O", 0.9627, 0.4824, 0.9653], ["O", 0.8489, 0.1847, 0.6478], ["O", 0.6772, 0.2236, 0.6969], ["O", 0.6711, 0.8328, 0.6482], ["O", 0.8921, 0.1438, 0.7984], ["Sm", 0.1556, 0.2219, 0.8052], ["Sm", 0.6122, 0.4082, 0.8634], ["O", 0.4328, 0.7912, 0.8584], ["Sm", 0.5877, 0.0258, 0.864], ["Sm", 0.2776, 0.2596, 0.9346], ["O", 0.7817, 0.0037, 0.859], ["O", 0.8157, 0.6496, 0.7721], ["O", 0.4598, 0.17, 0.7437], ["Sm", 0.0099, 0.1364, 0.8776], ["O", 0.8157, 0.8849, 0.7045], ["Sm", 0.0121, 0.865, 0.9348], ["O", 0.6497, 0.0146, 0.9166], ["O", 0.3409, 0.6472, 0.6458], ["O", 0.8231, 0.1405, 0.9613], ["O", 0.8283, 0.6638, 0.6512], ["Sm", 0.0489, 0.3288, 0.6789], ["Sm", 0.7349, 0.237, 0.7441], ["O", 0.2139, 0.3409, 0.6456], ["O", 0.5046, 0.5343, 0.8479], ["O", 0.861, 0.967, 0.9168], ["Sm", 0.4524, 0.1443, 0.6852], ["O", 0.1184, 0.7887, 0.8458], ["Sm", 0.1208, 0.4775, 0.938], ["Si", 0.7304, 0.9998, 0.7961], ["O", 0.698, 0.006, 0.7592], ["O", 0.2778, 0.9367, 0.7004], ["Sm", 0.2607, 0.0122, 0.8643], ["Sm", 0.6942, 0.766, 0.8702], ["Sm", 0.9743, 0.6183, 0.876], ["Sm", 0.5814, 0.5845, 0.7978], ["Sm", 0.6205, 0.6682, 0.6887], ["O", 0.8985, 0.4826, 0.7383], ["Sm", 0.501, 0.7765, 0.7513], ["Sm", 0.5509, 0.1693, 0.9361], ["Sm", 0.4103, 0.8086, 0.9245], ["O", 0.0263, 0.0253, 0.9653], ["Sm", 0.9481, 0.0507, 0.7418], ["O", 0.0114, 0.0273, 0.6476], ["Sm", 0.9106, 0.3503, 0.8219], ["O", 0.508, 0.5753, 0.7408], ["O", 0.4892, 0.1803, 0.8476], ["O", 0.4853, 0.9752, 0.9643], ["O", 0.163, 0.8267, 0.9626], ["O", 0.8191, 0.3853, 0.865], ["O", 0.0763, 0.5589, 0.8038], ["O", 0.286, 0.9594, 0.8002], ["O", 0.3404, 0.1934, 0.6451], ["O", 0.3155, 0.6505, 0.9634], ["Si", 0.7599, 0.9953, 0.9396], ["O", 0.1573, 0.8221, 0.6487], ["O", 0.8377, 0.6872, 0.9646], ["O", 0.0743, 0.0093, 0.7768], ["O", 0.0808, 0.0403, 0.8407], ["O", 0.1787, 0.6333, 0.8987], ["O", 0.1555, 0.0619, 0.902], ["O", 0.3604, 0.1547, 0.9651], ["O", 0.5939, 0.0065, 0.8113], ["O", 0.5133, 0.6599, 0.9053], ["O", 0.0093, 0.7607, 0.728], ["O", 0.1761, 0.3515, 0.9026], ["Sm", 0.7064, 0.0127, 0.6811], ["Sm", 0.3525, 0.3318, 0.7412], ["O", 0.7428, 0.5683, 0.7127], ["O", 0.5003, 0.9983, 0.6506], ["O", 0.4045, 0.9968, 0.8999], ["O", 0.7319, 0.8481, 0.8002], ["Sm", 0.4915, 0.1733, 0.7969], ["Si", 0.3627, 0.3485, 0.6574], ["Si", 0.8621, 0.6187, 0.7399], ["O", 0.7887, 0.6483, 0.8395], ["O", 0.4058, 0.3318, 0.7923], ["O", 0.5145, 0.347, 0.9088], ["O", 0.8286, 0.6802, 0.9002], ["Sm", 0.9714, 0.8239, 0.8108], ["O", 0.1588, 0.327, 0.9658], ["O", 0.4981, 0.4958, 0.6444], ["O", 0.6653, 0.3677, 0.9639], ["Sm", 0.6406, 0.5649, 0.9363], ["Sm", 0.3131, 0.5361, 0.8695], ["Sm", 0.8123, 0.4622, 0.677], ["O", 0.0071, 0.492, 0.6498], ["O", 0.6722, 0.8496, 0.9616], ["O", 0.2849, 0.7631, 0.7565], ["O", 0.1473, 0.318, 0.7597]]}, "definitions": "The barrier for holes is the channel's valence edge less the insulator's, and that for electrons is the insulator's conduction edge less the channel's. By our own rule, the glass's valence edge passes over one filled level for every 20 anions, which in oxides usually puts it 0.2 to 0.7 eV under the highest, and with nitrogen can put it further. Its conduction edge passes over up to as many empty levels that are spread over fewer than ten atoms.", "notes_on_the_results": {"known_limit": "Against 12 measured cases on GaN and SiC, ten of this method's conduction edges were within about 0.8 eV, as often high as low. MgO's was about 3 eV too low, and that of an oxide of Al and Ti 1.5 eV too high. So a change in the barrier for electrons between insulators was no better than predicting none. Where our DFT code holds a lanthanide's 4f shell in the core, it uses pslibrary's PAW files with an added f projector. That projector was set by agreement with VASP, so a repeat in VASP isn't wholly independent. "}, "run_times": ["r²SCAN and HSE06 on the channel's crystal in our DFT code (8 atoms): 8 s on 16 vCPUs (Intel Xeon).", "melt, quench and vibrations of the glass with PET-MAD, 6 runs (97 atoms): 747 to 2,359 s each on 4 vCPUs (AMD EPYC, Intel Xeon).", "r²SCAN relaxation of the glass in our DFT code, 6 runs (97 atoms): 131 to 551 s each on 16 vCPUs (AMD EPYC, Intel Xeon).", "levels of the glass in our DFT code, once with HSE06 and twice with dielectric-dependent PBE0, 6 runs (97 atoms): 190 to 382 s each on 16 vCPUs (AMD EPYC).", "melt and quench of the insulator on the channel with PET-MAD, 10 runs (272 atoms): 1,001 to 2,821 s each on 16 vCPUs (AMD EPYC).", "r²SCAN relaxation of the stack in our DFT code, 10 runs (368 atoms): 219 to 696 s each on 16 vCPUs (AMD EPYC, Intel Xeon)."]}